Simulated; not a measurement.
{"formula": "LuNi2B2C", "space_group": "I4/mmm", "property": "relaxed structure and ground state", "method": {"name": "vdW-DF3-opt2", "program": "VASP 6.6.1", "in_general": "The crystal is relaxed with density functional theory in VASP, a plane-wave PAW code, using vdW-DF3-opt2, a nonlocal van der Waals functional, with spin. DFT starts from a learned potential's guess (PET-MAD or PET-OMat) where that lies near the starting structure, and from the starting structure too where the guess goes far. A few collinear magnetic orders are tried wherever a moment survives, and the relaxation keeps the starting symmetry unless such an order lowers it. All this is at 0 K, for perfectly ordered crystals, without zero-point energy, spin–orbit coupling or a Hubbard U. VASP gives the energies, forces and stresses, and our own optimiser moves the atoms and the cell, with the stress corrected for the finite cutoff."}, "values": {"volume_Å3_per_atom": 10.43, "density_g_per_cm3": 8.65, "formation_energy_eV_per_atom": -0.529, "band_gap_eV": 0.0, "magnetic_order": "none"}, "structure": {"cell": {"a": 3.451, "c": 10.507}, "sites": [["Lu", "2a", 0, 0, 0], ["Ni", "4d", 0, 0.5, 0.25], ["B", "4e", 0, 0, 0.3585], ["C", "2b", 0, 0, 0.5]], "relaxed_in": "vdW-DF3-opt2", "starting_structure": "a calculated one from the Materials Project", "before_relaxation": {"space_group": "I4/mmm", "cell": {"a": 3.466, "c": 10.546}, "sites": [["Lu", "2a", 0, 0, 0], ["Ni", "4d", 0, 0.5, 0.25], ["B", "4e", 0, 0, 0.359], ["C", "2b", 0, 0, 0.5]]}}, "notes_on_the_results": {"notes": ["Relaxed LuNi₂B₂C: space group I4/mmm, 6 atoms in the primitive cell, 10.43 Å³ per atom, 8.65 g/cm³", "Neighbours: Lu has 4 C at 2.44 Å, 8 B at 2.86 Å, 8 Ni at 3.14 Å and 4 Lu at 3.45 Å. Ni has 4 B at 2.07 Å, 4 Ni at 2.44 Å and 4 Lu at 3.14 Å [NiB₄ tetrahedron]. B has 1 C at 1.49 Å and 4 Ni at 2.07 Å. C has 2 B at 1.49 Å (180° apart) and 4 Lu at 2.44 Å.", "Formation energy: −0.529 eV per atom, from hcp Lu (space group P6_3/mmc), ferromagnetic fcc Ni (space group Fm-3m), α-rhombohedral B (space group R-3m) and graphite (space group P6_3/mmc).", "Magnetism: no moments. No lower state came from starting with parallel or opposed spins.", "Band gap (vdW-DF3-opt2): none, so it is a metal. The density of states at the Fermi level, averaged over about 0.1 eV, is 0.58 per eV per atom."]}, "run_times": {"this_calculation": ["VASP, vdW-DF3-opt2 single point, 12 runs: from 27 s (6 atoms, 400 k-points, light settings) to 3.0 min (12 atoms, 196 k-points, spin-polarised, light settings) on 16 vCPUs, summing to 15 min.", "The learned potential PET-OMat, finite-difference Hessian to precondition DFT's relaxation, 2 runs (6 atoms): 5 to 8 s each on 4 vCPUs.", "VASP, vdW-DF3-opt2 relaxation, 2 runs (6 atoms, 3 steps): 87 s (288 k-points) and 2.4 min (800 k-points) on 16 vCPUs.", "VASP, vdW-DF3-opt2 single point with band energies (6 atoms, 800 k-points, bands at 172 k-points): 71 s on 16 vCPUs (Intel Xeon).", "Together these used 5.3 vCPU-hours."]}}